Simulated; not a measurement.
{"formula": "TaNb4", "space_group": "I4/m", "property": "surface energy and work function", "of": {"face": "(1 2 1)", "termination": "TaNb4, with TaNb4 at 2.34 Å beneath it as cut"}, "method": {"name": "r²SCAN on a slab", "program": "dft", "known_error": "In our r²SCAN tests, work functions were 0.2 eV too low on average and up to 0.7 (37 faces of 16 crystals), and five elements' mean surface energies within 21% of measurement; compounds' are untested."}, "notes": ["The surface stress is rough: in our test on one face of a metal, it went from 0.8 to 1.9 N/m with the mesh and the thickness.", "The cut breaks 33.7 Nb–Nb (2.83 to 3.33 Å), 15.6 Ta–Nb (2.88 to 3.27 Å) and 2.6 Ta–Ta (3.31 Å) bonds per nm², for the two new faces together.", "The slab is bare and stoichiometric. A learned potential (PET-OMat) chose its cut and starting positions, from which r²SCAN relaxed it. A reconstruction may have been missed, and no other thickness was tried.", "The values leave out spin–orbit coupling."], "values": {"surface_energy_J_per_m2": 2.29, "work_function_eV": 4.62, "tensile_surface_stress_averaged_over_directions_N_per_m": 2.3, "outer_atoms_move_out_from_slab_middle_A": {"Nb": -0.1, "Ta": -0.17}}, "structure": {"cell": {"a": 7.381, "c": 3.308}, "sites": [["Ta", "2a", 0, 0, 0], ["Nb", "8h", 0.1984, 0.3966, 0]], "relaxed_in": "r²SCAN", "starting_structure": "a guess, made by putting other elements into another crystal's structure, and relaxing or resizing it with learned potentials", "slab": {"atoms": 30, "thickness_A": 14.0, "surface_cell": {"a": 5.47, "b": 7.2, "gamma": 78.0}}}, "ground_state": {"method": "r²SCAN", "program": "dft", "energy_above_hull_meV_per_atom": 1, "magnetic_order": "none"}, "run_times": {"this_property": ["The learned potential PET-OMat, first guess at the structure, which DFT may not use (5 atoms): 11 s on 4 vCPUs (AMD EPYC).", "The learned potential PET-OMat, screening and relaxations of candidate slabs, 4 runs (at most 112 atoms): from 22 s (1 face) to 82 s (15 faces) on 16 vCPUs, summing to 2.6 min.", "r²SCAN relaxation in a fixed cell, 3 runs (cell with vacuum): from 28 s (15 atoms, 121 k-points, 6 steps) to 57 s (30 atoms, 35 k-points, 5 steps) on 16 vCPUs (AMD EPYC), summing to 1.9 min.", "r²SCAN single point, 3 runs (cell with vacuum): from 23 s (20 atoms, 136 k-points) to 58 s (30 atoms, 80 k-points) on 16 vCPUs, summing to 1.8 min.", "r²SCAN single point, 3 runs (5 atoms): from 45 s (2,210 k-points) to 49 s (2,448 k-points) on 4 vCPUs (AMD EPYC), summing to 2.4 min.", "Together these used 1.8 vCPU-hours.", "These runs were for 3 cuts of its faces together."]}}